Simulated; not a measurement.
{"formula": "In3AlAs4", "space_group": "P-43m", "property": "barrier to an ion's migration", "of": {"ion": "Al", "charge": 3, "mechanism": "vacancy", "path": "the easiest"}, "method": {"name": "r²SCAN+rVV10 in a supercell, on paths from nudged elastic bands in the learned potential PET-MAD", "program": "The DFT code, with UPET 0.3.1 and ASE 3.30 for the paths"}, "notes": ["The barrier is the least energy, above the lowest form of one isolated vacancy, at which the hops that were found join into an endless path. The energy to make the vacancy, its binding to other defects, and zero-point motion are left out.", "The supercell has 64 atoms and repeats every 11.9 Å, with the crystal's lattice held. The vacancy is made by removing Al³⁺, against a uniform background charge, so no polaron goes with it. A real vacancy may take a lower charge than that.", "The potential's own values and the size corrections come from structures that the learned potential PET-MAD relaxed and DFT didn't. The potential was trained on r²SCAN, and has no notion of charge.", "Each energy has its own size correction, for the strain between the defect and its periodic copies, which the potential finds in a cell of 256 atoms. By a sum over point charges, the charge's interaction with its copies makes the barrier too high by about 4.6 eV divided by the static permittivity, which wasn't calculated.", "Fixed settings of the search for hops, unless a run says otherwise: BFGS relaxes the defect's forms to 0.015 eV/Å or for 150 steps, whichever comes first. A band starts with 5 to 9 images between its ends, and has springs of 1 eV/Å² and the improved tangent. FIRE moves it to 0.3 eV/Å or for 25 steps, and then, with its top image climbing and looser limits for the others, to 0.04 eV/Å or for 80 steps. A band that passes a resting place is split there. A top image that hasn't settled is then moved on its own, by BFGS. A hop is given up if its ends relax to other places, if over 0.12 eV/Å is left on its top image, or if an atom jumps over 2.2 Å between images. In a larger cell BFGS relaxes each form and saddle to 0.01 eV/Å or for 110 steps, with a saddle kept from moving along its band. Any band still running 120 minutes into the search is stopped, and so is any relaxation at 180 minutes.", "Fixed settings of DFT's correction of a hop: it takes up to 10 quasi-Newton steps, which start from the potential's force constants and move no atom over 0.2 Å. They end once the next is predicted to change the energy by under 0.02 eV, or 0.06 after the last that is allowed, and that change is added. A saddle whose first forces reach 0.15 eV/Å (rms) is also tested by a step off it, if any step is left."], "caution": "Some of these results are doubtful; see the notes after them.", "values": {"barrier_by_its_own_sites_alone_eV": 2.69, "path_crosses_the_crystal": "in all three directions", "hops_calculated_in_DFT": [{"between": "two Al sites", "length_Å": 5.97, "direction": "along ⟨100⟩", "saddle_above_the_lowest_form_eV": 2.69}], "neighbours_of_the_moving_ion": {"at_the_limiting_saddle": "3 As at 2.39 to 2.59 Å and 4 In at 3.12 to 3.42 Å", "nearest_other_atom_there": "As at 3.13 Å", "nearest_As_there_had_they_not_moved": "2.20 to 2.88 Å", "nearest_As_when_it_is_on_its_lattice_site": "4 at 2.47 Å"}, "size_correction_in_the_barrier_eV": -0.23, "by_the_learned_potential_alone": {"barrier_by_its_own_sites_alone_eV": 2.66, "energies_along_the_limiting_hop_without_size_correction_eV": [0.0, 0.35, 2.14, 2.9, 2.78, 2.76, 2.78, 2.88, 1.95, 0.3, 0.0], "limiting_hop_bows_by_Å": 0.4}}, "structure": {"cell": {"a": 5.972}, "sites": [["In", "3c", 0, 0.5, 0.5], ["Al", "1a", 0, 0, 0], ["As", "4e", 0.2391, 0.2391, 0.2391]], "relaxed_in": "r²SCAN+rVV10", "starting_structure": "an ordered model of a disordered alloy, made by putting other elements into a structure from the Materials Project or the Crystallography Open Database and relaxing it with the learned potential PET-OMat"}, "ground_state": {"method": "r²SCAN+rVV10", "program": "dft", "energy_above_hull_meV_per_atom": 8, "magnetic_order": "none"}, "notes_on_the_results": {"notes": ["Only hops between Al's own sites were tried, and the limiting one is 5.97 Å long, while In has like sites 4.22 Å from them. A path by way of those is probably lower, so this needn't be Al's real barrier. In three zinc-blende alloys, an ion's barrier by such long hops was 1.7 to 2.3 times that by short ones, at a composition where it had most of the sites.", "In the potential, and before any correction for the cell's size, the limiting hop has a resting place on the way, 0.13 eV below the saddle.", "On the potential's vacancy and saddle, r²SCAN+rVV10 found forces of 0.08 eV/Å (rms). Relaxing them in r²SCAN+rVV10 moved atoms by up to 0.05 Å. That took 1 step for the vacancy and 1 step for the saddle.", "In the supercell the potential has 2.90 eV for the saddle that limits its own easiest path, and on the same structures, with no atom moved, a second potential, PET-OMat, has 2.55 eV.", "The search follows a limited number of forms and hops, and can miss a lower path. Of 2 candidate hops, 1 was followed to a saddle.", "The remaining notes are on the crystal's structure and ground state.", "At its size, the gap in r²SCAN+rVV10 is typically 20 to 40% too narrow, by our tests, and can be under half the real one."]}, "run_times": {"this_property": ["The learned potential PET-MAD, relaxations and nudged elastic bands for a vacancy's hops (63 atoms, at least 1 path, minima and saddles relaxed again with 255 atoms): 1.7 min on 16 vCPUs (Intel Xeon).", "The learned potential PET-MAD, finite-difference Hessian to precondition DFT's steps, 2 runs (63 atoms): 49 to 52 s each on 4 vCPUs (Intel Xeon).", "r²SCAN+rVV10 single point, 2 runs (63 atoms, 4 k-points, charged cell): 44 to 46 s each on 4 vCPUs (AMD EPYC).", "r²SCAN+rVV10 single point, 2 runs (63 atoms, 4 k-points, charged cell): 13 to 19 s each on 16 vCPUs (AMD EPYC).", "Together these used 49 vCPU-minutes."]}}